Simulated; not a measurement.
{"formula": "Ag2Ni2F7", "space_group": "Fd-3m", "property": "magnetic ground state among collinear orders", "method": {"name": "r²SCAN+U (U = 2.4 eV on Ni)", "program": "dft", "known_error": "On oxides and halides with a U in our tests, it told rightly whether a magnet has a net moment or is an antiferromagnet in 158 of 184, missed measured ordered moments by 0.3 μB on average, and gave an order to 10 of 11 that really have none. Its competing phases and elements may have used any of our builds. Put on one zero, their energies agreed within 0.13 meV per atom in nine of ten, but about one magnetic run in fifty ended in another state."}, "notes": ["The moments are spins alone, and a site's is that within a sphere whose radius is about 0.4 of its atom's shortest bond.", "A label such as F1 counts that element's sites, in the structure's order."], "caution": "Some of these results are doubtful; see the notes after them.", "values": {"magnetic_order": "ferrimagnetic", "kind_of_order_is_decided_in_this_method": false, "net_moment_μB_per_formula_unit": 3.0, "magnetisation_T": 0.26, "site_moments_μB": {"Ag": 0.31, "Ni": [1.78, -1.72], "F1": 0.18, "F2": [0.08, 0.02]}, "spin_polarisation_at_fermi_level_percent": -99, "whole_band_gap_of_the_insulating_spin_eV": 3.08, "list_of_orders": [{"order": "the ground state's order (spins opposed in half of the Ni–Ni pairs at 3.64 Å and half at 6.31 Å)", "energy_meV_per_magnetic_atom": -2.8}, {"order": "parallel spins", "energy_meV_per_magnetic_atom": 0}, {"order": "spins opposed in 2/3 of the Ni–Ni pairs at 3.64 Å and 2/3 at 6.31 Å", "energy_meV_per_magnetic_atom": 0.5}, {"order": "spins opposed in 1/3 of the Ni–Ni pairs at 3.64 Å and 2/3 at 6.31 Å", "energy_meV_per_magnetic_atom": 18.7}]}, "structure": {"origin_choice": 2, "cell": {"a": 10.307}, "sites": [["Ag", "16c", 0, 0, 0], ["Ni", "16d", 0.5, 0.5, 0.5], ["F", "8a", 0.125, 0.125, 0.125], ["F", "48f", 0.4222, 0.125, 0.125]], "relaxed_in": "r²SCAN+U (U = 2.4 eV on Ni)", "starting_structure": "a calculated one from the Alexandria database"}, "ground_state": {"method": "r²SCAN+U", "program": "dft", "energy_above_hull_meV_per_atom": 1}, "notes_on_the_results": {"notes": ["By their coarse meshes of k-points, the list's energies can be several meV off.", "The polarisation is averaged over about 0.1 eV, and is negative since it favours the minority spin.", "The magnetic order is undecided, since the lowest states are too close to rank with confidence. One of them has a net moment of 5.0 μB per formula unit, and the values are for another. Spins are opposed in half of the Ni–Ni pairs at 3.64 Å.", "This is the lowest state found from 32 collinear starts. The list's distances and energies, per Ni, are from rougher runs with fewer k-points, on the structure relaxed from parallel spins. With the full k-points, and relaxed only where that promised a gain, this state lies 2.4 meV per Ni below parallel spins. Relaxing this order promised next to no gain, so its structure is the one to which the parallel start relaxed. The list leaves out further states, from +9.4 up.", "The electrons with a U may settle in several states, and this is the lowest that a search found in this cell.", "The ground state's Fermi level lies about 0.2 eV below a gap of about 2.7 eV, with 2 holes between them for every 22 atoms. It is a half-metal, with its gap in the majority spin.", "The crystal comes out as a metal with its U, which suits insulators: a U favours moments, and an order of charges or orbitals that would open a gap can be missed."]}}